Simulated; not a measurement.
{"formula": "GaCrVO6", "space_group": "P4_2nm", "property": "refractive index and optical absorption", "method": {"name": "r²SCAN+U by independent particles, moved to HSE06's gap, without excitons, local fields, phonons or spin–orbit coupling", "program": "dft", "known_error": "We have no test on magnets, and in our tests on 54 other crystals with direct gaps over 1.2 eV, it missed the refractive index measured below the gap by 3% on average."}, "notes": ["HSE06 can hold up moments and open a false gap in a compound that is really a metal, as many with one d electron or a mixed valence are.", "The onsets share the error of HSE06's gap. In our tests on 44 magnetic insulators of 3d metals, HSE06 missed the measured gap, mostly an edge of absorption, by 0.7 eV on average, and was usually too wide.", "The remaining notes are on the crystal's structure and ground state.", "r²SCAN+U can choose the wrong magnetic order, or give one to a crystal that really has none."], "caution": "Some of these results are doubtful; see the notes after them.", "structure": {"cell": {"a": 4.461, "c": 8.743}, "sites": [["Ga", "2a", 0, 0, 0], ["Cr", "2a", 0, 0, 0.3316], ["V", "2a", 0, 0, 0.6591], ["O", "4c", 0.1924, 0.1924, 0.5081], ["O", "4c", 0.2026, 0.2026, 0.8301], ["O", "4c", 0.2035, 0.2035, 0.1728]], "relaxed_in": "r²SCAN+U (U = 1 eV on Cr and 1 eV on V)", "starting_structure": "a calculated one from the Alexandria database"}, "values": {"refractive_index_at_long_wavelengths": 2.89, "electronic_permittivity": 8.32, "refractive_index_at_589_nm": 3.02, "refractive_index_at_589_nm_by_polarisation": {"across c": 3.07, "along c": 2.93}, "birefringence_at_long_wavelengths": 0.191, "birefringence_at_589_nm": 0.135, "abbe_number": null, "onset_of_direct_absorption_at_1_per_μm_eV": 1.5, "onset_above_band_gap_eV": 0.0, "onset_of_direct_absorption_at_10_per_μm_eV": 1.66, "direct_absorption_at_589_nm_per_μm": 15, "efficiency_of_an_ideal_solar_cell_0.5_μm_thick_by_direct_absorption_percent": 31.9}, "ground_state": {"method": "r²SCAN+U", "program": "dft", "energy_above_hull_meV_per_atom": 89, "magnetic_order": "ferromagnetic"}, "notes_on_the_results": {"notes": ["Every transition is moved up by 1.18 eV, which makes the least direct gap 1.50 eV, as in HSE06. That is also its band gap.", "The transition across r²SCAN+U's least direct gap, at Z, is weak: its Kane energy 2|p|²/m is 0.15 eV, as a mean over polarisations (0.22 across c and 0.00 along c). Several states lie at each end, and the Kane energy is summed over those at one end. The first transition at that point whose mean Kane energy is 1 eV or more lies 1.81 eV higher.", "Some polarisation reaches 1 per μm at 1.50 eV, and at 1.69 eV all of them do, a spread of 0.19 eV. By axis, it is first reached at 1.50 eV across c and 1.69 eV along c.", "Up to 9 eV, the mean ε₂, smoothed by 0.1 eV, has peaks of 6.2 at 2.6 eV, 9.3 at 4.2 eV and 7.0 at 7.3 eV.", "Light of 589 nm lies above the direct gap, so the index there is the real part of a complex one, which we haven't tested and which can change fast with the wavelength. The mean index doesn't rise from 656 nm to 486, where it is 3.19 and 3.16, so it has no Abbe number.", "Sunlight (AM1.5G) offers 28.9 mA/cm² above the band gap of 1.50 eV, of which a film 500 nm thick on a mirror, with no reflection at its front, absorbs 28.8. With only the radiative loss of a perfect absorber with that gap, a film's efficiency would be 31.9%. That is as uncertain as the absorption near the edge.", "The shift exceeds the gap that it corrects, so the strength of the absorption near the edge is uncertain. Where that absorption is strong, the index is uncertain too, even at long wavelengths. In a magnet one shift for all transitions is crude, and those within an ion's own shell, which colour many such crystals, are missing.", "The remaining notes are on the crystal's structure and ground state.", "In our tests on oxides of tetravalent or pentavalent Cr, so narrow a gap in r²SCAN with a U was typically a quarter of HSE06's. So it may be several times too narrow, though the only one that we could set against measurement was too wide."]}, "run_times": {"this_property": ["HSE06 single point with band energies (18 atoms, 75 k-points, bands at 4 k-points, spin-polarised): 50 s on 16 vCPUs (AMD EPYC).", "r²SCAN+U single point with independent-particle optics (18 atoms, 288 k-points, 144-point k-mesh for the optics, 142 bands, k·p interpolation between the k-points, spin-polarised): 54 s on 16 vCPUs (AMD EPYC).", "r²SCAN+U single point with independent-particle optics (18 atoms, 288 k-points, 1 k-point for the optics, 41 empty bands, spin-polarised): 42 s on 16 vCPUs (AMD EPYC).", "Together these used 39 vCPU-minutes."]}}